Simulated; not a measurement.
{"formula": "C13H12ClNO", "space_group": "P2_1", "property": "refractive index and optical absorption", "method": {"name": "r²SCAN+rVV10 by independent particles, moved to HSE06's gap, without excitons, local fields, phonons or spin–orbit coupling", "program": "dft", "known_error": "In our tests on three crystals of molecules or rare-gas atoms the refractive index was 6 to 9% too high, partly because their relaxed cells are denser than the measured ones."}, "notes": ["Local fields, which are strong in a molecule or a molecular ion, would lower the index most along its bonds, and can halve the birefringence, though they hardly changed a carbonate's.", "The onsets rest on HSE06's gap, which is too narrow in such crystals, and leave out excitons, which lower a real edge and so take back much of that error, or reverse it. In our two tests, that gap lay 0.3 and 0.4 eV above the measured edge of absorption.", "The remaining notes are on the crystal's structure and ground state.", "In a crystal of molecules, the gap in r²SCAN+rVV10 was typically 35 to 45% narrower than by G₀W₀ in our tests."], "structure": {"cell": {"a": 5.409, "b": 14.589, "c": 6.772, "beta": 99.85}, "sites": [["C", "2a", 0.0073, 0, 0.3166], ["C", "2a", 0.07, 0.0912, 0.0222], ["C", "2a", 0.0799, 0.9282, 0.443], ["C", "2a", 0.1381, 0.0198, 0.1572], ["C", "2a", 0.1329, 0.1777, 0.7217], ["C", "2a", 0.1993, 0.1068, 0.8641], ["C", "2a", 0.2657, 0.1897, 0.5691], ["C", "2a", 0.288, 0.8735, 0.4166], ["C", "2a", 0.3446, 0.9628, 0.1315], ["C", "2a", 0.4055, 0.0487, 0.8438], ["C", "2a", 0.4186, 0.8895, 0.2634], ["C", "2a", 0.4572, 0.5627, 0.3123], ["C", "2a", 0.4733, 0.1325, 0.5539], ["H", "2a", -0.0226, 0.222, 0.7394], ["H", "2a", 0.0186, 0.4122, 0.4345], ["H", "2a", 0.0881, 0.6346, 0.9605], ["H", "2a", 0.1497, 0.5437, 0.6657], ["H", "2a", 0.2169, 0.767, 0.8591], ["H", "2a", 0.2143, 0.2429, 0.4576], ["H", "2a", 0.3441, 0.8177, 0.5208], ["H", "2a", 0.301, 0.5177, 0.3238], ["H", "2a", 0.3888, 0.4356, 0.0448], ["H", "2a", 0.4234, 0.6452, 0.5674], ["H", "2a", 0.4243, 0.3471, 0.7594], ["H", "2a", 0.505, 0.757, 0.868], ["O", "2a", 0.3475, 0.7228, 0.8442], ["N", "2a", 0.4674, 0.98, 0.9775], ["Cl", "2a", 0.1466, 0.3381, 0.1186]], "relaxed_in": "r²SCAN+rVV10", "starting_structure": "a measured one from the Crystallography Open Database"}, "values": {"refractive_index_at_long_wavelengths": 1.95, "electronic_permittivity": 3.8, "refractive_index_at_589_nm": 2.09, "refractive_index_at_589_nm_by_polarisation": {"at 33° from a": 1.83, "along b": 2.04, "at 23° from c": 2.37}, "birefringence_at_long_wavelengths": 0.43, "birefringence_at_589_nm": 0.547, "abbe_number": 6.4, "onset_of_direct_absorption_at_1_per_μm_eV": 2.86, "onset_above_band_gap_eV": 0.1, "onset_of_direct_absorption_at_10_per_μm_eV": 2.93, "direct_absorption_at_589_nm_per_μm": 0, "efficiency_of_an_ideal_solar_cell_0.5_μm_thick_by_direct_absorption_percent": 5.9}, "ground_state": {"method": "r²SCAN+rVV10", "program": "dft", "energy_above_hull_meV_per_atom": 159, "magnetic_order": "none"}, "notes_on_the_results": {"notes": ["Every transition is moved up by 0.62 eV, which makes the least direct gap 2.86 eV, as in HSE06. The band gap in HSE06 is 2.77 eV, and without phonons nothing is absorbed between the two.", "The transition across r²SCAN+rVV10's least direct gap, at Γ, is weak: its Kane energy 2|p|²/m is 0.34 eV, as a mean over polarisations. That is summed over the 2 transitions within about 0.03 eV of the lowest. The first transition at that point whose mean Kane energy is 1 eV or more lies 0.45 eV higher. But absorption is strong just above that gap, so the transition across the least direct gap doesn't describe the edge.", "The polarisations' onsets lie close together: their spread, from where one reaches 1 per μm to where all do, is 0.05 eV.", "Up to 10 eV, the mean ε₂, smoothed by 0.1 eV, has 6 peaks, of which the lowest in energy and the most prominent are 2.4 at 3.1 eV, 4.7 at 3.9 eV, 8.0 at 4.9 eV and 2.1 at 5.8 eV.", "Sunlight (AM1.5G) offers 3.4 mA/cm² above the band gap of 2.77 eV, of which a film 500 nm thick on a mirror, with no reflection at its front, absorbs 2.6 by direct transitions. With only the radiative loss of a perfect absorber with that gap, a film's efficiency would be 5.9%.", "The remaining notes are on the crystal's structure and ground state.", "Its volume ends 5% smaller than in the measured structure from which it began. The calculation leaves out thermal and zero-point expansion."]}, "run_times": {"this_property": ["HSE06 single point with band energies (56 atoms, 20 k-points, bands at 6 k-points): 28 s on 32 vCPUs (AMD EPYC).", "r²SCAN+rVV10 single point with independent-particle optics (56 atoms, 30 k-points, 213 bands, k·p interpolation between the k-points): 38 s on 16 vCPUs (AMD EPYC).", "r²SCAN+rVV10 single point with independent-particle optics (56 atoms, 30 k-points, 1 k-point for the optics, 72 empty bands): 42 s on 16 vCPUs (AMD EPYC).", "Together these used 36 vCPU-minutes."]}}